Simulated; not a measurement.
{"formula": "LaPd8Ga4", "space_group": "I4/mmm", "property": "Bader charges", "method": {"name": "r²SCAN, with Bader's analysis of the density", "program": "our DFT code", "known_error": "In our tests on over 100 crystals, our DFT code's and VASP's mean charges of an element differed by 0.01 e in the median, and by about 0.3 e at most, in perchlorates, where our DFT code's match a calculation with all the electrons."}, "notes": ["Sites are numbered by element in the order of the structure's list, and are given only where an element's atoms differ by 0.05 e or more.", "A Bader charge is not an oxidation state: in a salt it's usually smaller, and in an alloy it also counts how the atoms share the space.", "Our own script averages the atoms' charges, and gives any maximum of the density on a bond between two like atoms of a non-metal or metalloid to those atoms.", "Electrons between the atoms, as in an electride, count as an atom's unless the density has a maximum there."], "structure": {"cell": {"a": 8.829, "c": 5.38}, "sites": [["La", "2a", 0, 0, 0], ["Pd", "8i", 0.3386, 0, 0], ["Pd", "8j", 0.2742, 0.5, 0], ["Ga", "8f", 0.25, 0.25, 0.25]], "relaxed_in": "r²SCAN", "starting_structure": "a calculated one from the Alexandria database"}, "values": {"mean_charges_e": {"La": 1.64, "Pd": -0.43, "Ga": 0.45}, "charges_of_unlike_sites_e": {"Pd1": -0.38, "Pd2": -0.48}, "mean_basin_volumes_Å3": {"La": 19.5, "Pd": 17.6, "Ga": 12.4}}, "ground_state": {"method": "r²SCAN", "program": "our DFT code", "energy_above_hull_meV_per_atom": 58, "magnetic_order": "none"}, "run_times": {"this_property": ["Our DFT code, r²SCAN single point with Bader charges (13 atoms, 500 k-points): 71 s on 4 vCPUs (Intel Xeon)."]}}